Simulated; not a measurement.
{"formula": "LiCd4F10", "space_group": "C2/m", "property": "electric field gradients and quadrupole couplings", "method": {"name": "r²SCAN", "program": "dft", "known_error": "In our tests on 74 crystals, none a known magnet or with a U, 83 quadrupole couplings lay typically 10% from the measured ones, but small ones can be far off, and in four salts with nearly degenerate d orbitals Fe's Mössbauer splittings were mostly 1.6 to 3 times too large."}, "notes": ["The gradients are for atoms at rest. Vzz is the tensor's principal value of largest size. A coupling is the size of eQVzz/h, for the isotope's tabulated quadrupole moment Q (Stone, IAEA, INDC(NDS)-0833, 2021). A site's number counts its element's sites in the structure's order.", "The gradients are those of the magnetic state, whose order, uneven filling of the orbitals or slight distortion can give a site a gradient or an asymmetry that the structure's symmetry forbids. Where it makes a site's atoms differ, the largest is given. An NQR line leaves out the hyperfine field of that order, which would split it.", "The remaining notes are on the crystal's structure and ground state.", "Where the moments lie on non-metals, the gap in r²SCAN can be far narrower than a hybrid functional's.", "r²SCAN can choose the wrong magnetic order, or give one to a crystal that really has none."], "caution": "Some of these results are doubtful; see the notes after them.", "structure": {"cell": {"a": 6.592, "b": 3.786, "c": 14.956, "beta": 95.85}, "sites": [["Li", "2a", 0, 0, 0], ["Cd", "4i", 0.1914, 0, 0.6051], ["Cd", "4i", 0.4258, 0, 0.1849], ["F", "4i", 0.0787, 0, 0.1302], ["F", "4i", 0.1541, 0, 0.4477], ["F", "4i", 0.2288, 0, 0.7625], ["F", "4i", 0.3736, 0, 0.027], ["F", "4i", 0.4631, 0, 0.3422]], "relaxed_in": "r²SCAN", "starting_structure": "a calculated one from the Alexandria database"}, "values": {"sites": {"Li": {"Vzz_1e21_V_per_m2": -0.149, "asymmetry": 0.84, "Vzz_axis": "towards a neighbouring F", "isotope": "7Li", "quadrupole_coupling_size_MHz": 0.144, "highest_NQR_line_MHz": 0.08}, "Cd1": {"Vzz_1e21_V_per_m2": 0.44, "asymmetry": 0.51}, "Cd2": {"Vzz_1e21_V_per_m2": 1.2, "asymmetry": 0.55}, "F1": {"Vzz_1e21_V_per_m2": -2.35, "asymmetry": 0.48}, "F2": {"Vzz_1e21_V_per_m2": -0.123, "asymmetry": 0.13}, "F3": {"Vzz_1e21_V_per_m2": -0.23, "asymmetry": 0.24}, "F4": {"Vzz_1e21_V_per_m2": 23.5, "asymmetry": 0.08}, "F5": {"Vzz_1e21_V_per_m2": -0.107, "asymmetry": 0.05}}}, "ground_state": {"method": "r²SCAN", "program": "dft", "energy_above_hull_meV_per_atom": 34, "magnetic_order": "ferromagnetic", "kind_of_order_is_decided_in_this_method": false}, "notes_on_the_results": {"notes": ["Where the asymmetry is near 1, Vzz's sign and axis say little.", "The remaining notes are on the crystal's structure and ground state.", "The crystal's relaxation began in space group R-3m with 15 atoms in the primitive cell, and didn't keep that symmetry.", "The magnetic order is undecided, since an order that lay near or below parallel spins in rougher runs has no final run on this structure."]}, "run_times": {"this_property": ["r²SCAN single point with electric field gradients (60 atoms, 128 k-points, spin-polarised): 3.2 min on 16 vCPUs (Intel Xeon)."]}}